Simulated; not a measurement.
{"formula": "CsPb2PdBr8", "space_group": "P-1", "property": "band gap", "method": {"name": "HSE06, without phonons or spin–orbit coupling", "program": "dft", "known_error": "In our one test on a magnet of a 4d or 5d metal HSE06's gap was about 2 eV wider than the measured one, and in 44 magnetic insulators of 3d metals it missed by 0.7 eV on average."}, "notes": ["Whether the gap is direct is judged in the zone of the magnetic cell, which is twice as large as the crystal's primitive cell and folds its bands.", "Spin–orbit coupling, which is left out, may narrow or close this gap.", "In our tests on 186 insulators with lead, it took 0.3 eV off the gap in the median, and up to 1.4.", "The remaining notes are on the crystal's structure and ground state.", "r²SCAN+rVV10 can choose the wrong magnetic order, or give one to a crystal that really has none."], "values": {"band_gap_eV": 1.36, "gap_type": "indirect", "least_direct_gap_eV": 1.49, "band_gap_with_spin_orbit_eV": null, "sizes_of_the_largest_moments_within_atomic_spheres_μB": {"Pd": 0.5, "Br": 0.14}}, "structure": {"cell": {"a": 6.77, "b": 6.95, "c": 8.974, "alpha": 67.77, "beta": 86.78, "gamma": 78.54}, "sites": [["Cs", "1a", 0, 0, 0], ["Pb", "2i", 0.4864, 0.6273, 0.7215], ["Pd", "1b", 0, 0, 0.5], ["Br", "2i", 0.0302, 0.675, 0.7549], ["Br", "2i", 0.2721, 0.1098, 0.6015], ["Br", "2i", 0.2744, 0.7488, 0.3776], ["Br", "2i", 0.4441, 0.2504, 0.0085]], "relaxed_in": "r²SCAN+rVV10", "starting_structure": "a calculated one from the Alexandria database"}, "ground_state": {"method": "r²SCAN+rVV10", "program": "dft", "energy_above_hull_meV_per_atom": 51, "band_gap_eV": 0.61, "band_gap_with_spin_orbit_eV": 0.58, "magnetic_order": "antiferromagnetic"}, "notes_on_the_results": {"notes": ["HSE06 with spin–orbit coupling isn't set up here for magnets. The change that the coupling makes in r²SCAN+rVV10 would leave a gap of 1.33 eV, but what it does to this partly filled shell there needn't hold in HSE06."]}, "run_times": {"this_property": ["HSE06 single point with band energies (24 atoms, 12 k-points, bands at 8 k-points, spin-polarised): 40 s on 32 vCPUs (AMD EPYC)."]}}